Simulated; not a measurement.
{"formula": "Mg8Pd2In", "space_group": "C2/m", "property": "plasma frequency and Fermi velocity", "method": {"name": "r²SCAN", "program": "The DFT code and BoltzTraP2 26.3.1", "known_error": "In our tests on 28 metals, its plasma frequencies missed the measured ones by 13% in the median and were mostly too high, most of all in the magnets Fe and FeSn, at 1.7 and 2.6 times the measured."}, "notes": ["BoltzTraP2 interpolated the bands from 2071 irreducible k-points. The sums over the Fermi surface are at 300 K, without spin–orbit coupling. The plasma frequency is Drude's, unscreened. All electrons are taken to have one mean free path λ, which isn't calculated. Correlations that make electrons heavier are left out."], "values": {"plasma_frequency_eV": 5.11, "rms_fermi_velocity_1e5_m_per_s": 8.44, "resistivity_times_mean_free_path_1e-16_ohm_m2": 17.0, "lowest_plasma_frequency_eV": 4.18, "highest_plasma_frequency_eV": 5.76, "resistivity_times_mean_free_path_along_best_axis_1e-16_ohm_m2": 13.8, "resistivity_times_mean_free_path_along_worst_axis_1e-16_ohm_m2": 23.2}, "structure": {"cell": {"a": 15.122, "b": 4.506, "c": 6.991, "beta": 113.77}, "sites": [["Mg", "4i", 0.1163, 0, 0.4627], ["Mg", "4i", 0.1785, 0, 0.9275], ["Mg", "4i", 0.3266, 0, 0.7505], ["Mg", "4i", 0.4679, 0, 0.2657], ["Pd", "4i", 0.3061, 0, 0.335], ["In", "2a", 0, 0, 0]], "relaxed_in": "r²SCAN", "starting_structure": "a calculated one from the Alexandria database"}, "ground_state": {"method": "r²SCAN", "program": "dft", "energy_above_hull_meV_per_atom": 12, "magnetic_order": "none"}, "notes_on_the_results": {"notes": ["The plasma frequency is 5.76 eV along b, 5.26 at 4° from the normal to the ab plane and 4.18 at 4° from a, with a root mean square of 5.11. On their own k-mesh, these sums have 0.28 states per eV and atom at the Fermi level.", "The resistivity times λ is 13.8 × 10⁻¹⁶ Ω m² along b, 16.3 at 10° from the normal to the ab plane and 23.2 at 10° from a, with a harmonic mean of 17.0."]}, "run_times": {"this_property": ["r²SCAN single point with band energies, 8 runs (11 atoms, 192 k-points): from 12 s (bands at 102 k-points) to 27 s (bands at 1,035 k-points) on 16 vCPUs (AMD EPYC), summing to 2.5 min.", "BoltzTraP2, band interpolation and Boltzmann transport, 4 runs (11 atoms, 7 bands): from 9 s (282 irreducible k-points) to 26 s (2,071 irreducible k-points) on 4 vCPUs (AMD EPYC), summing to 57 s.", "Together these used 44 vCPU-minutes."]}}